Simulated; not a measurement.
{"formula": "ScAu2Zn2", "space_group": "I4/mmm", "property": "electric field gradients and quadrupole couplings", "method": {"name": "r²SCAN", "program": "dft", "known_error": "These runs use's own PAW data, which differ from the ground state's."}, "notes": ["The gradients are for atoms at rest. Vzz is the tensor's principal value of largest size. A coupling is the size of eQVzz/h, for the isotope's tabulated quadrupole moment Q (Stone, IAEA, INDC(NDS)-0833, 2021).", "Spin–orbit coupling is left out, which can move the gradients at and beside Au. In our tests it moved some heavy elements' by next to nothing, and Bi's in Bi₂Se₃ by over half."], "caution": "Some of these results are doubtful; see the notes after them.", "structure": {"cell": {"a": 3.688, "c": 13.05}, "sites": [["Sc", "2a", 0, 0, 0], ["Au", "4e", 0, 0, 0.3959], ["Zn", "4d", 0, 0.5, 0.25]], "relaxed_in": "r²SCAN", "starting_structure": "a calculated one from the Open Quantum Materials Database"}, "values": {"sites": {"Sc": {"Vzz_1e21_V_per_m2": 3.95, "asymmetry": 0.0, "isotope": "45Sc", "quadrupole_coupling_size_MHz": 21.0, "highest_NQR_line_MHz": 4.51}, "Au": {"Vzz_1e21_V_per_m2": -28.5, "asymmetry": 0.0, "Vzz_axis": "along c (towards a neighbouring Au)", "isotope": "197Au", "quadrupole_coupling_size_MHz": 377, "highest_NQR_line_MHz": 188}, "Zn": {"Vzz_1e21_V_per_m2": -3.01, "asymmetry": 0.0, "isotope": "67Zn", "quadrupole_coupling_size_MHz": 8.89, "highest_NQR_line_MHz": 2.67}}}, "ground_state": {"method": "r²SCAN", "program": "dft", "energy_above_hull_meV_per_atom": 52, "magnetic_order": "none"}, "notes_on_the_results": {"notes": ["By Löwdin's projections in the DFT code, Au's d orbitals hold 9.68 electrons, and dxy + dx²−y² − (dxz + dyz)/2 − dz² is +0.03, with z along the axis of Vzz. These counts move charge from anions to cations, so they compare only between sites with like neighbours, and to about 0.03 electron. A positive imbalance makes Vzz more positive, but uneven p orbitals, which aren't counted, often outweigh it.", "The gradient at Au is less sure than the known error says. Those of linear gold(I) were 11 to 38% too small, and those of square-planar gold(III) up to 1.9 mm/s off, most of all where the measured one is near zero.", "At Sc and Zn, a coarser mesh of k-points may change the gradient by up to a quarter, or by 0.04 × 10²¹ V/m² where it is small."]}, "run_times": {"this_property": ["r²SCAN single point with electric field gradients (5 atoms, 4,608 k-points): 65 s on 4 vCPUs (Intel Xeon).", "r²SCAN single point with electric field gradients on a coarser k-mesh as a check (5 atoms, 2,304 k-points): 13 s on 4 vCPUs (Intel Xeon).", "r²SCAN single point (5 atoms, 1,125 k-points): 18 s on 4 vCPUs (Intel Xeon).", "Together these used 6.4 vCPU-minutes."]}}